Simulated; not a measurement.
{"formula": "W5Mo7", "space_group": "C2/m", "property": "Bader charges", "method": {"name": "r²SCAN, with Bader's analysis of the density", "program": "our DFT code", "known_error": "In our tests on over 100 crystals, our DFT code's and VASP's mean charges of an element differed by 0.01 e in the median, and by about 0.3 e at most, in perchlorates, where our DFT code's match a calculation with all the electrons."}, "notes": ["A Bader charge is not an oxidation state: in a salt it's usually smaller, and in an alloy it also counts how the atoms share the space.", "Our own script averages the atoms' charges, and gives any maximum of the density on a bond between two like atoms of a non-metal or metalloid to those atoms.", "Electrons between the atoms, as in an electride, count as an atom's unless the density has a maximum there.", "The values leave out spin–orbit coupling."], "structure": {"cell": {"a": 13.404, "b": 3.157, "c": 8.933, "beta": 90.02}, "sites": [["W", "2a", 0, 0, 0], ["W", "4i", 0.1666, 0, 0.2495], ["W", "4i", 0.3334, 0, 0.4996], ["Mo", "2c", 0, 0, 0.5], ["Mo", "4i", 0.1667, 0, 0.7502], ["Mo", "4i", 0.3334, 0, 0.0002], ["Mo", "4i", 0.5001, 0, 0.2502]], "relaxed_in": "r²SCAN", "starting_structure": "a calculated one from the Alexandria database"}, "values": {"mean_charges_e": {"W": -0.09, "Mo": 0.06}, "mean_basin_volumes_Å3": {"W": 16.5, "Mo": 15.2}}, "ground_state": {"method": "r²SCAN", "program": "our DFT code", "energy_above_hull_meV_per_atom": 5, "magnetic_order": "none"}, "run_times": {"this_property": ["Our DFT code, r²SCAN single point with Bader charges (12 atoms, 480 k-points): 13 s on 16 vCPUs (AMD EPYC)."]}}